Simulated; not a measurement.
{"film": "amorphous sp²-bonded BN", "gas": "H₂S", "bond": "B–N", "reaction": "B–N + H₂S → B–SH + H–N", "method": "Plane-wave PAW DFT in VASP 6.6.1, at Γ, in fixed periodic cells with one molecule and no spin. The learned potential PET-MAD, with D3(BJ), proposed paths from each bond's roomiest sides, chose the bonds that DFT repeats, and chose the optimiser's steps. r²SCAN+rVV10 converged every minimum and saddle on its own forces at 400 eV, and relaxed down both sides of each saddle. Vibrations, and the energies that an outcome or a doubt quotes, are also at those settings. The other energies are single points at those structures, at 600 eV and with harder PAW datasets for most non-metals, in r²SCAN+rVV10, r²SCAN, rev-vdW-DF2 and PBE0-D3(BJ), of which the last three may prefer other structures. The top and the products were also tried as a triplet and with opposed spins, in r²SCAN+rVV10.", "cells": "The film is modelled by 5 periodic cells, with no surface, which were chosen from 12 for a low energy and a wide gap. Each was built from chosen groups, with no dangling bond, by Wooten, Winer and Weaire's bond switching on our own rough springs, at a chosen 2.1 g/cm³, so its chemistry is assumed, and a deposited film has more defects. The learned potential PET-MAD-S 1.6 then relaxed each, with or without a brief anneal, and kept whichever of 20 or more local disturbances lowered it, and r²SCAN+rVV10 relaxed it to zero stress. This record uses 3 of them, with their atoms relaxed again in VASP.", "atoms_in_a_cell": {"B": 66, "N": 66}, "check_against_measurements": "These reactions missed our check against the literature, which is thin, and covers only H₂O and H₂ at Si–O, Ge–O, Si–Si and Si–N. With zero-point energies, r²SCAN+rVV10's lowest energies of reaction were 0.5 to 1.6 eV under four measured enthalpies, in silica, a sodium silicate and amorphous silicon, with one sign right. That mean error of 1.1 eV, or 530% of their size, misses both our first mark of 35% and the looser 0.3 eV that replaced it. Looking afterwards, we found each measured value between our lowest and typical ones, so these quickly made cells' most strained bonds are probably weaker than those that such measurements see. Only two of three measured orders were right, as H₂ came out harder to free from silicon than from its nitride. Two barriers met their mark of 25% on average, which says little: H₂'s release from silicon was 36% too high, and SiO₂'s typical barrier for H₂O matched a value that a model only extrapolates from the growth of cracks.", "known_errors": "In 14 such reactions of small molecules, all four functionals put the top too low against CCSD(T), by 0.16 to 0.23 eV on average (12 to 18%). So their agreement doesn't bound the error, and a rate may be 10³ to 10⁴ times too high at 25 °C, though tunnelling would raise the true one. Their energies of reaction were 0.03 to 0.05 eV off (4 to 8%). At 26 bonds in films, none of them a sulphide or selenide, our second DFT code agreed in r²SCAN+rVV10 to about 0.01 eV (1 to 2%). So did a 2×2×2 mesh, but for In₂O₃ and silicon's Si–Si, where it was 0.05 to 0.08 eV higher (3 to 13%). The search can miss the molecule's lowest pose near a bond, which leaves a barrier too low. The rest is by the learned potential. In a cell twice as wide, tops moved by 0.05 eV on average (3%) and products by 0.08 eV (13%), mostly down. The choice of random bonds leaves a typical value unsure by about 0.2 eV (11% of a top, and 27% of an energy of reaction), and a lowest value depends on these cells' few most strained bonds. In eight cases of silicon's compounds with no metal, a search with twice the effort moved no lowest or median top or energy of reaction by over 0.07 eV (7% of their mean size).", "definitions": "The molecule H–Y splits across one of the film's bonds M–X, to give M–Y and X–H. Here M is B, X is N, and Y is the molecule's S. Energies over the free gas include the strain of making room in a cell of fixed volume, which a surface would spare, and which can outweigh the bonds' own energies in a dense film or for a large molecule. The molecule reacts alone, inside the film. A second molecule, a surface, a charge or a radical can lower the barrier greatly. Other reactions, as where H goes to an atom that isn't bonded to M, weren't searched, and may be easier or end lower. These products too may lie lower once they have moved further apart. The top is the path's highest saddle, and the barrier counts from the lowest minimum found before it, which is usually the intact molecule near the bond or bound to M. Its way through the film to that minimum isn't included, and may be the slower step. The potential also proposed other forms of the molecule and of the products near the path's two ends, and the ways between those and the path weren't followed. The energy of reaction is that of the products' lowest form found. Where the film relaxed lower once the gas was taken away, energies count from that. Rates are for one bond, by harmonic transition-state theory, with no tunnelling or back reaction. Only the molecule, M, X and X's own H vibrate, none more softly than 60 cm⁻¹. A prefactor goes with the barrier as given, and so holds the zero-point term. The rate at 1 bar is the rate once there times the chance that a molecule is there, in equilibrium with an ideal gas, and free energies have each gas at 1 bar. The film needn't last at these temperatures.", "search": "The cells have 594 such bonds. The potential searched 24 at random, and 24 more whose tops or products were their cell's lowest in a quicker look at the rest. At the random ones it found a saddle at 16, products that didn't last at 6 and no path at 2. Those counts aren't DFT's.", "summary_eV": {"the lowest top over the free gas": {"r²SCAN+rVV10": 0.11, "r²SCAN": 0.53, "rev-vdW-DF2": -0.1, "PBE0-D3(BJ)": 0.09}, "the barrier at the bond with the lowest top": {"r²SCAN+rVV10": 0.64, "r²SCAN": 0.65, "rev-vdW-DF2": 0.43, "PBE0-D3(BJ)": 0.59}, "the lowest energy of reaction": {"r²SCAN+rVV10": -2.03, "r²SCAN": -1.64, "rev-vdW-DF2": -2.01, "PBE0-D3(BJ)": -2.15}, "a typical top over the free gas": {"r²SCAN+rVV10": 2.0, "r²SCAN": 2.42, "rev-vdW-DF2": 1.94, "PBE0-D3(BJ)": 1.91, "note": "It's over 3 bonds. M and X stay bonded at 1 of them. A doubt at one of them: The path's own end is only 0.14 eV under its top, so the way on to the products' lowest form may pass higher."}, "a typical barrier": {"r²SCAN+rVV10": 2.22, "r²SCAN": 2.22, "rev-vdW-DF2": 2.13, "PBE0-D3(BJ)": 2.16, "note": "It's over 3 bonds. M and X stay bonded at 1 of them. A doubt at one of them: The path's own end is only 0.14 eV under its top, so the way on to the products' lowest form may pass higher."}, "a typical energy of reaction": {"r²SCAN+rVV10": 0.67, "r²SCAN": 1.09, "rev-vdW-DF2": 0.68, "PBE0-D3(BJ)": 0.53, "note": "It's over 3 bonds. M and X stay bonded at 1 of them."}}, "methods_agree_on": {"the sign of the lowest energy of reaction": true, "the sign of a typical energy of reaction": true, "the order of the bonds' tops": true, "the order of their energies of reaction": true}, "bonds": [{"cell": 1, "atoms_M_and_X": [19, 71], "chosen_for": "being typical", "outcome": "The path has one saddle. The barrier counts from another minimum of the molecule's, which lies 0.06 eV under the path's start.", "over_the_free_gas_and_the_bare_film_eV": {"before the top": {"r²SCAN+rVV10": -0.53, "r²SCAN": -0.12, "rev-vdW-DF2": -0.52, "PBE0-D3(BJ)": -0.5}, "top": {"r²SCAN+rVV10": 1.31, "r²SCAN": 1.71, "rev-vdW-DF2": 1.28, "PBE0-D3(BJ)": 1.2}, "products": {"r²SCAN+rVV10": 0.34, "r²SCAN": 0.73, "rev-vdW-DF2": 0.43, "PBE0-D3(BJ)": 0.26}}, "barrier_eV": {"r²SCAN+rVV10": 1.84, "r²SCAN": 1.82, "rev-vdW-DF2": 1.81, "PBE0-D3(BJ)": 1.7}, "r²SCAN+rVV10": {"zero-point_energies_to_add_eV": {"before the top": 0.07, "top": 0.01, "products": 0.21}, "top's_imaginary_wavenumber_with_the_rest_of_the_film_held_per_cm": 1241, "bare_film": {"M's_neighbours_Å": "N 1.45, N 1.46, N 1.49", "X's_neighbours_Å": "B 1.46, B 1.48, B 1.51", "angles_at_X_from_M_degrees": [121, 129], "distances_Å": {"M–X": 1.46}, "Bader_charges": {"M": 2.26, "X": -2.27}, "gap_at_Γ_eV": {"r²SCAN+rVV10": 2.6, "PBE0-D3(BJ)": 4.21}}, "before the top": {"distances_Å": {"M–X": 1.46, "M–Y": 4.35, "Y–H": 1.34, "X–H": 4.68}, "Bader_charges": {"M": 2.26, "X": -2.26, "Y": -0.03, "H": -0.01}, "Y's_neighbours_Å": "H 1.34, H 1.35", "gap_at_Γ_eV": {"r²SCAN+rVV10": 2.59, "PBE0-D3(BJ)": 4.2}}, "top": {"distances_Å": {"M–X": 1.62, "M–Y": 2.05, "Y–H": 1.61, "X–H": 1.39}, "Bader_charges": {"M": 2.19, "X": -2.1, "Y": -0.36, "H": 0.33}, "gap_at_Γ_eV": {"r²SCAN+rVV10": 2.59, "PBE0-D3(BJ)": 4.21}}, "products": {"distances_Å": {"M–X": 2.5, "M–Y": 1.8, "Y–H": 2.58, "X–H": 1.01}, "Bader_charges": {"M": 2.14, "X": -1.92, "Y": -0.59, "H": 0.4}, "Y's_neighbours_Å": "H 1.34, B 1.80", "gap_at_Γ_eV": {"r²SCAN+rVV10": 2.68, "PBE0-D3(BJ)": 4.29}}, "atoms_about_M_at_the_top_Å": "B(M) 0.00 0.00 0.00; N -1.00 0.17 1.09; N 0.04 1.14 -0.98; N(X) 0.27 -1.28 -0.95; H(H) 1.41 -0.77 -0.34; S(Y) 1.82 0.12 0.94; B -0.81 1.52 1.68; B -0.83 2.22 -0.67; H 1.66 -0.94 1.75; B 0.80 1.19 -2.18; B -2.40 -0.10 1.08; B -0.30 -1.33 -2.39; B 0.39 -2.72 -0.58; N -1.05 2.58 0.70; N 2.11 0.45 -2.33; B 1.57 -0.69 -3.00; N -0.88 -3.43 -0.42; N 0.23 -0.58 -3.52; B -1.85 -2.86 -1.30; N -1.36 -2.23 -2.56; B 3.35 0.18 -1.56; N 1.74 -3.19 -0.68; B 2.50 -2.23 -1.61; N 3.55 -1.25 -1.23; N 2.02 -2.13 -3.00", "rates": {"25 °C": {"log10_prefactor_per_s": 12.9, "log10_rate_once_there_per_s": -18.2, "log10_rate_at_1_bar_per_s": -18.4, "its_range_over_the_methods": [-24.4, -16.2], "free_energy_of_reaction_eV": 1.03}, "400 °C": {"log10_prefactor_per_s": 12.2, "log10_rate_once_there_per_s": -1.5, "log10_rate_at_1_bar_per_s": -5.3, "its_range_over_the_methods": [-8.3, -4.5], "free_energy_of_reaction_eV": 1.67}, "900 °C": {"log10_prefactor_per_s": 12.1, "log10_rate_once_there_per_s": 4.1, "log10_rate_at_1_bar_per_s": -0.8, "its_range_over_the_methods": [-2.5, -0.4], "free_energy_of_reaction_eV": 2.49}}}}, {"cell": 1, "atoms_M_and_X": [34, 80], "chosen_for": "a low top and low products", "outcome": "The path has 2 saddles. The barrier counts from another minimum of the molecule's, which lies 0.26 eV under the path's start. The products' lowest form is 0.13 eV under the path's own end.", "over_the_free_gas_and_the_bare_film_eV": {"before the top": {"r²SCAN+rVV10": -0.53, "r²SCAN": -0.12, "rev-vdW-DF2": -0.52, "PBE0-D3(BJ)": -0.51}, "top": {"r²SCAN+rVV10": 0.11, "r²SCAN": 0.53, "rev-vdW-DF2": -0.1, "PBE0-D3(BJ)": 0.09}, "products": {"r²SCAN+rVV10": -2.03, "r²SCAN": -1.64, "rev-vdW-DF2": -2.01, "PBE0-D3(BJ)": -2.15}}, "barrier_eV": {"r²SCAN+rVV10": 0.64, "r²SCAN": 0.65, "rev-vdW-DF2": 0.43, "PBE0-D3(BJ)": 0.59}, "r²SCAN+rVV10": {"zero-point_energies_to_add_eV": {"before the top": 0.06, "top": 0.07, "products": 0.2}, "top's_imaginary_wavenumber_with_the_rest_of_the_film_held_per_cm": 43, "each_step's_start,_saddle_and_end_over_the_path's_start,_at_the_search's_settings,_eV": [[0.0, 0.36, -2.29], [-2.29, 0.08, -1.62]], "bare_film": {"M's_neighbours_Å": "N 1.44, N 1.46, N 1.48", "X's_neighbours_Å": "B 1.43, B 1.48, B 1.51", "angles_at_X_from_M_degrees": [102, 143], "distances_Å": {"M–X": 1.48}, "Bader_charges": {"M": 2.28, "X": -2.26}, "gap_at_Γ_eV": {"r²SCAN+rVV10": 2.6, "PBE0-D3(BJ)": 4.21}}, "before the top": {"distances_Å": {"M–X": 1.48, "M–Y": 3.94, "Y–H": 1.34, "X–H": 5.06}, "Bader_charges": {"M": 2.28, "X": -2.26, "Y": -0.03, "H": -0.01}, "Y's_neighbours_Å": "H 1.34, H 1.35", "gap_at_Γ_eV": {"r²SCAN+rVV10": 2.59, "PBE0-D3(BJ)": 4.2}}, "top": {"distances_Å": {"M–X": 1.94, "M–Y": 2.03, "Y–H": 1.37, "X–H": 2.89}, "Bader_charges": {"M": 2.09, "X": -2.05, "Y": -0.09, "H": 0.13}, "gap_at_Γ_eV": {"r²SCAN+rVV10": 2.71, "PBE0-D3(BJ)": 4.32}}, "products": {"distances_Å": {"M–X": 3.4, "M–Y": 1.82, "Y–H": 3.63, "X–H": 1.02}, "Bader_charges": {"M": 2.12, "X": -1.93, "Y": -0.59, "H": 0.41}, "Y's_neighbours_Å": "H 1.34, B 1.82", "other_bonds_changed": {"made": {"B–N": 1}}, "gap_at_Γ_eV": {"r²SCAN+rVV10": 2.69, "PBE0-D3(BJ)": 4.29}}, "atoms_about_M_at_the_top_Å": "B(M) 0.00 0.00 0.00; N 0.24 -0.94 -1.09; N -1.00 -0.39 1.00; N(X) 1.85 0.05 0.56; S(Y) -0.46 1.81 -0.78; B 1.15 -0.47 -2.06; B -0.04 -2.30 -0.87; B -1.36 0.70 1.95; B -1.41 -1.77 1.08; H(H) 0.59 2.52 -0.26; H -1.34 2.23 0.16; N 1.46 0.93 -2.04; B 2.20 -1.37 0.77; N -1.18 -2.71 -0.05; B 2.50 1.30 -1.04; B 2.68 1.12 0.99; N 2.46 2.26 0.16; N 2.00 -2.06 2.02; N 2.85 -2.10 -0.30; N 1.97 0.11 3.46; B 2.41 -1.28 3.15; N 3.78 1.13 1.99; B 3.25 3.48 0.21", "rates": {"25 °C": {"log10_prefactor_per_s": 11.7, "log10_rate_once_there_per_s": 1.0, "log10_rate_at_1_bar_per_s": 0.9, "its_range_over_the_methods": [-5.5, 4.3], "free_energy_of_reaction_eV": -1.34}, "400 °C": {"log10_prefactor_per_s": 11.6, "log10_rate_once_there_per_s": 6.8, "log10_rate_at_1_bar_per_s": 3.1, "its_range_over_the_methods": [0.0, 4.6], "free_energy_of_reaction_eV": -0.69}, "900 °C": {"log10_prefactor_per_s": 11.5, "log10_rate_once_there_per_s": 8.8, "log10_rate_at_1_bar_per_s": 3.9, "its_range_over_the_methods": [2.1, 4.8], "free_energy_of_reaction_eV": 0.13}}}}, {"cell": 2, "atoms_M_and_X": [35, 92], "chosen_for": "being typical", "outcome": "The path has 3 saddles. The barrier counts from another minimum of the molecule's, which lies 0.40 eV under the path's start. With the rest of the film held, the reacting atoms have no unstable vibration at the top, so their softest stands in for it, and any rate is rougher. The products' lowest form is 1.76 eV under the path's own end.", "over_the_free_gas_and_the_bare_film_eV": {"before the top": {"r²SCAN+rVV10": -0.17, "r²SCAN": 0.28, "rev-vdW-DF2": -0.12, "PBE0-D3(BJ)": -0.2}, "top": {"r²SCAN+rVV10": 2.87, "r²SCAN": 3.31, "rev-vdW-DF2": 2.83, "PBE0-D3(BJ)": 2.79}, "products": {"r²SCAN+rVV10": 0.94, "r²SCAN": 1.35, "rev-vdW-DF2": 0.92, "PBE0-D3(BJ)": 0.77}}, "barrier_eV": {"r²SCAN+rVV10": 3.03, "r²SCAN": 3.03, "rev-vdW-DF2": 2.95, "PBE0-D3(BJ)": 2.99}, "r²SCAN+rVV10": {"zero-point_energies_to_add_eV": {"before the top": 0.1, "top": 0.14, "products": 0.22}, "each_step's_start,_saddle_and_end_over_the_path's_start,_at_the_search's_settings,_eV": [[0.0, 2.11, 1.69], [1.69, 2.58, 2.58], [2.58, 2.63, 2.49]], "bare_film": {"M's_neighbours_Å": "N 1.41, N 1.47, N 1.51", "X's_neighbours_Å": "B 1.44, B 1.46, B 1.51", "angles_at_X_from_M_degrees": [102, 125], "distances_Å": {"M–X": 1.51}, "Bader_charges": {"M": 2.27, "X": -2.25}, "gap_at_Γ_eV": {"r²SCAN+rVV10": 2.6, "PBE0-D3(BJ)": 4.25}}, "before the top": {"distances_Å": {"M–X": 1.51, "M–Y": 3.63, "Y–H": 1.35, "X–H": 4.83}, "Bader_charges": {"M": 2.27, "X": -2.25, "Y": 0.04, "H": 0.02}, "Y's_neighbours_Å": "H 1.34, H 1.35", "gap_at_Γ_eV": {"r²SCAN+rVV10": 2.56, "PBE0-D3(BJ)": 4.21}}, "top": {"distances_Å": {"M–X": 2.03, "M–Y": 1.99, "Y–H": 2.9, "X–H": 1.04}, "Bader_charges": {"M": 2.05, "X": -1.91, "Y": -0.49, "H": 0.43}, "gap_at_Γ_eV": {"r²SCAN+rVV10": 2.59, "PBE0-D3(BJ)": 4.24}}, "products": {"distances_Å": {"M–X": 3.15, "M–Y": 1.87, "Y–H": 4.32, "X–H": 1.03}, "Bader_charges": {"M": 2.12, "X": -1.95, "Y": -0.58, "H": 0.46}, "Y's_neighbours_Å": "H 1.35, B 1.87, B 2.05", "other_bonds_changed": {"made": {"B–S(Y)": 1}}, "gap_at_Γ_eV": {"r²SCAN+rVV10": 2.62, "PBE0-D3(BJ)": 4.26}}, "atoms_about_M_at_the_top_Å": "B(M) 0.00 0.00 0.00; N 0.41 -0.55 1.25; N -0.56 -0.83 -1.11; S(Y) -0.65 1.84 0.36; N(X) 1.81 0.48 -0.79; B -1.07 0.27 -1.92; B 1.72 -0.10 1.68; H(H) 2.13 1.20 -0.11; H -0.58 1.71 1.69; B 1.16 1.54 -1.63; B -0.38 -0.80 2.39; N -0.19 1.38 -2.23; B -1.04 -2.16 -1.42; N 2.21 1.16 2.11; B 3.14 -0.22 -0.91; N 3.17 -1.65 -0.77; B -0.93 2.63 -2.45; N 1.89 2.78 -1.75; B 2.43 2.51 1.56; N 3.41 2.48 0.42; B 3.22 2.93 -1.03; N 4.39 0.56 -0.69; B 4.30 1.32 0.55", "rates": {"25 °C": {"log10_prefactor_per_s": 11.6, "log10_rate_once_there_per_s": -39.6, "log10_rate_at_1_bar_per_s": -46.5, "its_range_over_the_methods": [-54.0, -45.3], "free_energy_of_reaction_eV": 1.65}, "400 °C": {"log10_prefactor_per_s": 12.0, "log10_rate_once_there_per_s": -10.7, "log10_rate_at_1_bar_per_s": -18.3, "its_range_over_the_methods": [-21.6, -17.7], "free_energy_of_reaction_eV": 2.34}, "900 °C": {"log10_prefactor_per_s": 12.1, "log10_rate_once_there_per_s": -0.9, "log10_rate_at_1_bar_per_s": -8.5, "its_range_over_the_methods": [-10.4, -8.2], "free_energy_of_reaction_eV": 3.22}}}, "doubts": ["Some of these results are doubtful; see the notes after them."], "notes_on_the_results": {"doubts": ["The path's own end is only 0.14 eV under its top, so the way on to the products' lowest form may pass higher."]}}, {"cell": 2, "atoms_M_and_X": [36, 76], "chosen_for": "being typical", "outcome": "The path has one saddle. The barrier counts from another minimum of the molecule's, which lies 0.14 eV under the path's start. M and X stay bonded in the products.", "over_the_free_gas_and_the_bare_film_eV": {"before the top": {"r²SCAN+rVV10": 0.03, "r²SCAN": 0.46, "rev-vdW-DF2": 0.05, "PBE0-D3(BJ)": -0.06}, "top": {"r²SCAN+rVV10": 1.82, "r²SCAN": 2.25, "rev-vdW-DF2": 1.7, "PBE0-D3(BJ)": 1.72}, "products": {"r²SCAN+rVV10": 0.74, "r²SCAN": 1.17, "rev-vdW-DF2": 0.69, "PBE0-D3(BJ)": 0.55}}, "barrier_eV": {"r²SCAN+rVV10": 1.79, "r²SCAN": 1.79, "rev-vdW-DF2": 1.65, "PBE0-D3(BJ)": 1.78}, "r²SCAN+rVV10": {"zero-point_energies_to_add_eV": {"before the top": 0.1, "top": 0.02, "products": 0.2}, "top's_imaginary_wavenumber_with_the_rest_of_the_film_held_per_cm": 1362, "bare_film": {"M's_neighbours_Å": "N 1.42, N 1.43, N 1.46", "X's_neighbours_Å": "B 1.42, B 1.43, B 1.50", "angles_at_X_from_M_degrees": [102, 115], "distances_Å": {"M–X": 1.42}, "Bader_charges": {"M": 2.28, "X": -2.28}, "gap_at_Γ_eV": {"r²SCAN+rVV10": 2.6, "PBE0-D3(BJ)": 4.25}}, "before the top": {"distances_Å": {"M–X": 1.42, "M–Y": 3.87, "Y–H": 1.35, "X–H": 3.07}, "Bader_charges": {"M": 2.28, "X": -2.28, "Y": 0.02, "H": 0.01}, "Y's_neighbours_Å": "H 1.35, H 1.35", "gap_at_Γ_eV": {"r²SCAN+rVV10": 2.59, "PBE0-D3(BJ)": 4.23}}, "top": {"distances_Å": {"M–X": 1.51, "M–Y": 2.22, "Y–H": 1.63, "X–H": 1.36}, "Bader_charges": {"M": 2.17, "X": -2.17, "Y": -0.27, "H": 0.35}, "gap_at_Γ_eV": {"r²SCAN+rVV10": 2.36, "PBE0-D3(BJ)": 3.93}}, "products": {"distances_Å": {"M–X": 1.56, "M–Y": 2.0, "Y–H": 2.61, "X–H": 1.03}, "Bader_charges": {"M": 2.12, "X": -2.01, "Y": -0.45, "H": 0.45}, "Y's_neighbours_Å": "H 1.35, B 2.00", "gap_at_Γ_eV": {"r²SCAN+rVV10": 2.21, "PBE0-D3(BJ)": 3.76}}, "atoms_about_M_at_the_top_Å": "B(M) 0.00 0.00 0.00; N 0.50 -0.11 1.38; N 0.85 -0.70 -1.01; N(X) -1.47 -0.20 -0.24; H(H) -1.41 1.05 -0.78; B 1.89 -0.39 1.06; S(Y) -0.35 2.18 -0.25; B -0.32 0.40 2.37; B -2.27 0.14 0.93; B -1.83 -1.64 -0.46; H -1.01 2.14 0.93; B 1.64 -1.85 -0.65; B 1.23 -0.30 -2.31; N 2.07 -1.84 0.73; N -1.77 0.30 2.25; N 2.71 0.74 0.73; N -1.43 -2.44 0.72; N -2.67 -1.93 -1.58; N -3.70 0.25 0.74; N 0.60 2.74 -2.55; N -1.17 4.42 -1.81", "rates": {"25 °C": {"log10_prefactor_per_s": 13.8, "log10_rate_once_there_per_s": -16.5, "log10_rate_at_1_bar_per_s": -26.6, "its_range_over_the_methods": [-33.9, -24.5], "free_energy_of_reaction_eV": 1.44}, "400 °C": {"log10_prefactor_per_s": 13.1, "log10_rate_once_there_per_s": -0.4, "log10_rate_at_1_bar_per_s": -9.4, "its_range_over_the_methods": [-12.6, -8.5], "free_energy_of_reaction_eV": 2.12}, "900 °C": {"log10_prefactor_per_s": 12.8, "log10_rate_once_there_per_s": 5.2, "log10_rate_at_1_bar_per_s": -3.3, "its_range_over_the_methods": [-5.1, -2.8], "free_energy_of_reaction_eV": 2.99}}}}, {"cell": 3, "atoms_M_and_X": [36, 100], "chosen_for": "a low top", "outcome": "The path has 2 saddles. With the rest of the film held, the reacting atoms have no unstable vibration at the top, so their softest stands in for it, and any rate is rougher. M and X stay bonded in the products.", "over_the_free_gas_and_the_bare_film_eV": {"before the top": {"r²SCAN+rVV10": -0.51, "r²SCAN": -0.09, "rev-vdW-DF2": -0.49, "PBE0-D3(BJ)": -0.5}, "top": {"r²SCAN+rVV10": 0.24, "r²SCAN": 0.68, "rev-vdW-DF2": 0.0, "PBE0-D3(BJ)": 0.16}, "products": {"r²SCAN+rVV10": 0.12, "r²SCAN": 0.57, "rev-vdW-DF2": -0.23, "PBE0-D3(BJ)": 0.0}}, "barrier_eV": {"r²SCAN+rVV10": 0.75, "r²SCAN": 0.77, "rev-vdW-DF2": 0.49, "PBE0-D3(BJ)": 0.66}, "r²SCAN+rVV10": {"zero-point_energies_to_add_eV": {"before the top": 0.07, "top": 0.18, "products": 0.2}, "each_step's_start,_saddle_and_end_over_the_path's_start,_at_the_search's_settings,_eV": [[0.0, 0.6, 0.59], [0.61, 0.69, 0.52]], "bare_film": {"M's_neighbours_Å": "N 1.41, N 1.42, N 1.51", "X's_neighbours_Å": "B 1.41, B 1.43, B 1.48", "angles_at_X_from_M_degrees": [112, 123], "distances_Å": {"M–X": 1.41}, "Bader_charges": {"M": 2.26, "X": -2.28}, "gap_at_Γ_eV": {"r²SCAN+rVV10": 2.4, "PBE0-D3(BJ)": 4.03}}, "before the top": {"distances_Å": {"M–X": 1.41, "M–Y": 3.65, "Y–H": 1.35, "X–H": 2.9}, "Bader_charges": {"M": 2.27, "X": -2.28, "Y": 0.06, "H": -0.06}, "Y's_neighbours_Å": "H 1.34, H 1.35", "gap_at_Γ_eV": {"r²SCAN+rVV10": 2.41, "PBE0-D3(BJ)": 4.04}}, "top": {"distances_Å": {"M–X": 1.53, "M–Y": 2.53, "Y–H": 2.33, "X–H": 1.03}, "Bader_charges": {"M": 2.21, "X": -2.03, "Y": -0.52, "H": 0.45}, "other_bonds_changed": {"made": {"B–S(Y)": 1, "B–N": 1}}, "gap_at_Γ_eV": {"r²SCAN+rVV10": 2.43, "PBE0-D3(BJ)": 4.05}}, "products": {"distances_Å": {"M–X": 1.52, "M–Y": 2.08, "Y–H": 2.49, "X–H": 1.02}, "Bader_charges": {"M": 2.12, "X": -1.95, "Y": -0.51, "H": 0.41}, "Y's_neighbours_Å": "H 1.35, B 1.99, B 2.08", "other_bonds_changed": {"made": {"B–S(Y)": 1, "B–N": 2}}, "gap_at_Γ_eV": {"r²SCAN+rVV10": 2.42, "PBE0-D3(BJ)": 4.06}}, "atoms_about_M_at_the_top_Å": "B(M) 0.00 0.00 0.00; N 0.87 0.58 0.96; N -1.43 0.39 -0.30; N(X) 0.18 -1.48 -0.35; H(H) 0.94 -1.45 -1.03; B -1.11 -1.71 -1.15; B 1.97 -0.24 1.41; B -1.45 1.26 -1.52; B -2.18 0.47 1.05; B 0.91 2.10 1.00; S(Y) 1.52 0.62 -1.92; B 0.71 -2.45 0.74; N 1.86 -1.73 1.45; N -1.66 1.38 2.02; N -0.61 2.44 -1.75; B 0.93 2.46 -1.58; N -0.99 -1.50 -2.59; N 1.31 2.87 -0.13; H 0.89 0.43 -3.10; N -2.12 -2.52 -0.53; N -0.77 -3.14 1.50; B -2.14 -2.80 0.91; N 0.90 -3.84 0.04; B -0.43 -4.19 0.34; B 1.74 -4.03 -1.18; N 1.51 3.52 -2.51", "rates": {"25 °C": {"log10_prefactor_per_s": 9.7, "log10_rate_once_there_per_s": -3.0, "log10_rate_at_1_bar_per_s": -3.2, "its_range_over_the_methods": [-10.3, 1.0], "free_energy_of_reaction_eV": 0.83}, "400 °C": {"log10_prefactor_per_s": 10.3, "log10_rate_once_there_per_s": 4.7, "log10_rate_at_1_bar_per_s": 0.8, "its_range_over_the_methods": [-2.5, 2.7], "free_energy_of_reaction_eV": 1.52}, "900 °C": {"log10_prefactor_per_s": 10.5, "log10_rate_once_there_per_s": 7.3, "log10_rate_at_1_bar_per_s": 2.3, "its_range_over_the_methods": [0.4, 3.3], "free_energy_of_reaction_eV": 2.4}}}}], "run_times": ["r²SCAN+rVV10 relaxation of the film alone, in VASP, 3 runs (132 atoms): 158 to 298 s each on 16 vCPUs (AMD EPYC, Intel Xeon).", "a search for the reaction's paths with the learned potential PET-MAD and D3(BJ), 3 runs (135 atoms): 4,586 to 5,400 s each on 8 vCPUs (Intel Xeon).", "r²SCAN+rVV10 search for the saddle and its two sides, in VASP, with the learned potential PET-MAD choosing the steps, 5 runs (135 atoms): 1,592 to 3,887 s each on 16 vCPUs (AMD EPYC).", "r²SCAN+rVV10 relaxation of the products, in VASP, with the learned potential PET-MAD choosing the steps, 5 runs (135 atoms): 237 to 418 s each on 16 vCPUs (AMD EPYC, Intel Xeon).", "single points in r²SCAN+rVV10, then rev-vdW-DF2, then r²SCAN, then PBE0-D3(BJ), in VASP, 19 runs (3 to 135 atoms): 213 to 1,789 s each on 16 vCPUs (AMD EPYC, Intel Xeon).", "r²SCAN+rVV10 vibrations of the reacting atoms, by finite differences, in VASP, 20 runs (132 to 135 atoms): 470 to 1,900 s each on 16 vCPUs (AMD EPYC, Intel Xeon).", "r²SCAN+rVV10 single points with no spin, opposed spins and as a triplet, in VASP, 10 runs (135 atoms): 339 to 2,936 s each on 16 vCPUs (AMD EPYC, Intel Xeon).", "r²SCAN+rVV10 relaxation of the film once the gas is taken out, in VASP, with the learned potential PET-MAD choosing the steps, 6 runs (132 atoms): 178 to 491 s each on 16 vCPUs (AMD EPYC, Intel Xeon).", "r²SCAN+rVV10 relaxation and vibrations of the free gas, in VASP (3 atoms): 383 s on 16 vCPUs (AMD EPYC)."]}